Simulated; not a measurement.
{"material": "amorphous SiO₂/largely crystalline HfO₂ with an oxide layer of 75% B and 25% Ba", "family": "dipole layers between amorphous silica and largely crystalline hafnia", "design": {"dopant": "B", "codopant": "Ba", "share": 25}, "added_cations_1e14_per_cm2": {"B": 5.44, "Ba": 1.81}, "method": "Learned potentials made this structure. NEP89 quenched the two films, and PET-MAD relaxed them, and then, with every mass set to 25 u, melted the middle of the stack at 5000 K, held it at 3200 K for 4.5 ps, cooled it to 1400 K in 9 ps and then to 100 K, and relaxed it. r²SCAN at 500 eV (PAW, Γ point, dipole correction) then relaxed it for up to 12 steps, towards 0.12 eV/Å. Atoms tagged 0 stayed where the potentials put them, and those tagged 2 moved as one body. The undoped stacks' and crystalline oxides' values were calculated beforehand in the DFT code, with the same PAW files. A threshold shift is the vacuum step of a blank, which is the same stack with a layer of HfO₂, less this stack's.", "check_against_measurements": "This method missed its check: for six elements, differences between mean shifts were 0.32 V off, where 0.25 was allowed and predicting no change gives 0.44. That supports a large change's direction, and not its size. The other quantities are unchecked. No measured shift was compared for B. No measured shift was compared for Ba.", "limits": "There is no silicon channel, gate metal or fixed charge, and the layer was put at the interface by hand. The potentials have no explicit long-range electrostatics. PET-MAD's energies favour large dipoles more than r²SCAN's do, so it probably exaggerates differences between layers. The slab's free faces can set its gap. The melt's height is fixed by an assumed volume for each oxide, which the added thickness mostly repeats.", "note": "This is one small glass. Its step scatters from glass to glass by 0.6 to 1.2 V, depending on the layer, so only the mean of many is a prediction. A state's shares are as the DFT code divides it among the atoms, and another division would give other shares.", "zero_of_the_shifts": "The blank only adds HfO₂ to HfO₂, which should shift nothing, yet its vacuum step lies 0.26 ± 0.05 V from that of the stack with no layer, for an unknown cause. So the zero of these shifts is unsure by about that much, and those from the blank were mostly more negative than the measured ones.", "threshold_shift_of_all_cells_V": {"mean": -0.662, "standard_error": 0.083, "cells": 128, "mean_from_the_stack_with_no_layer": -0.397}, "r2SCAN": {"vacuum_step_hafnia_less_silica_eV": -0.651, "slab_gap_eV": 3.993, "highest_filled_state_shares": {"O": 0.93, "Si": 0.0, "Hf": 0.06, "B": 0.01, "Ba": 0.0}, "lowest_empty_state_shares": {"O": 0.4, "Si": 0.0, "Hf": 0.6, "B": 0.0, "Ba": 0.0}, "threshold_shift_V": -0.451, "largest_force_left_eV_per_angstrom": 0.104, "dopants": {"B": {"effective_coordination_number": 2.94, "oxygen_bond_angstrom": 1.37, "share_of_its_oxygens_on_Si": 0.11, "share_of_its_oxygens_on_Hf": 0.83}, "Ba": {"effective_coordination_number": 4.81, "oxygen_bond_angstrom": 2.701, "share_of_its_oxygens_on_Si": 0.4, "share_of_its_oxygens_on_Hf": 0.6}}, "Si_O_Si_bridges": 45, "oxygens_on_one_Si": 6, "O_O_bonds": 0}, "structure_from_the_learned_potentials": {"cell_angstrom": [10.5, 10.5, 29.0], "elements": "O Si O Si O O Si Si O Si O Si O O O O Si O O O O Si Si O O O Si O O O O O Si O O O O Si O O O O Si O O Si Si Si O O O Si O O Si O O O O O O Si Si O O O O O Si Si Si Si O O O O O Hf O Hf O Hf O O O O Hf O O O Hf O O O Hf Hf O O O O O Hf O O O Hf O O O O O Hf Hf Hf Hf Hf Hf O O Hf O O O O Hf Hf O Hf O O Hf O Hf O O O O Hf Hf Hf O O O O O B O O O O O O B O O B O B B B Ba Ba O", "tags": "1100011110000011101010000110011010101000100101000000110010011111111111001212111211112212122112111112212212221221121221222122121222221111221212111111111111111111111", "positions_angstrom": [[1.751, 1.597, 14.662], [7.223, 2.407, 11.339], [5.775, 4.204, 5.596], [0.482, 7.724, 6.239], [7.397, 4.171, 7.606], [2.771, 3.72, 10.057], [5.475, 0.209, 10.777], [3.522, 9.094, 12.354], [7.348, 3.602, 12.428], [7.151, 4.893, 6.159], [1.87, 5.605, 8.474], [2.647, 4.184, 8.485], [4.549, 8.046, 6.497], [10.038, 4.964, 7.47], [7.175, 2.75, 9.737], [5.653, 6.314, 11.227], [5.823, 7.127, 9.886], [0.224, 9.252, 5.694], [7.364, 7.738, 9.898], [6.677, 8.81, 7.61], [5.833, 1.584, 11.53], [1.114, 0.074, 6.147], [10.056, 5.0, 5.839], [2.691, 8.866, 8.4], [0.391, 0.531, 7.515], [1.446, 4.449, 12.366], [2.762, 3.771, 11.693], [0.072, 7.45, 7.814], [1.223, 1.496, 5.366], [10.225, 5.995, 9.981], [0.561, 1.005, 12.298], [8.544, 4.627, 5.335], [3.492, 9.298, 9.686], [0.797, 4.043, 5.359], [2.866, 2.246, 12.287], [3.434, 2.932, 5.65], [6.829, 10.196, 9.973], [5.918, 7.465, 7.128], [4.088, 4.281, 7.749], [10.306, 6.548, 5.357], [3.737, 7.53, 12.733], [8.363, 1.619, 7.7], [0.286, 5.98, 8.495], [10.082, 3.242, 11.092], [2.669, 10.062, 6.2], [8.087, 3.739, 13.932], [9.507, 0.617, 8.323], [7.537, 9.067, 8.955], [5.611, 6.534, 8.42], [2.092, 7.518, 6.187], [8.942, 9.605, 8.427], [4.738, 3.371, 6.553], [8.433, 1.343, 11.748], [10.047, 1.034, 9.783], [7.131, 2.637, 8.09], [1.788, 3.089, 7.612], [7.638, 2.505, 14.857], [5.706, 2.26, 7.323], [6.842, 6.506, 6.191], [7.91, 5.134, 14.702], [4.221, 0.271, 9.733], [9.976, 1.626, 11.26], [4.676, 6.158, 12.556], [4.757, 8.319, 9.866], [3.898, 4.779, 12.221], [2.6, 9.132, 11.003], [5.045, 9.709, 12.03], [2.762, 10.185, 13.282], [1.985, 1.141, 13.136], [10.35, 4.304, 12.297], [1.808, 2.898, 5.975], [3.081, 8.616, 6.835], [1.933, 7.945, 19.587], [2.006, 9.084, 23.661], [2.336, 2.618, 19.229], [5.507, 9.081, 23.657], [5.993, 7.728, 19.262], [0.281, 1.575, 19.477], [2.156, 5.351, 20.032], [3.758, 2.684, 23.223], [7.228, 7.971, 15.119], [3.74, 1.062, 19.436], [5.688, 0.273, 19.949], [5.864, 9.63, 16.365], [3.76, 4.154, 21.832], [7.259, 4.152, 21.842], [6.298, 6.077, 15.7], [2.015, 6.64, 23.606], [6.794, 1.186, 17.736], [0.256, 4.156, 21.845], [7.256, 2.679, 23.228], [3.414, 3.56, 17.014], [5.194, 5.424, 19.95], [9.006, 6.64, 23.613], [3.954, 7.309, 19.665], [1.936, 9.393, 18.099], [8.918, 0.953, 19.844], [7.33, 3.909, 19.047], [10.451, 8.422, 17.934], [2.01, 3.832, 23.653], [7.261, 1.427, 21.642], [1.983, 1.998, 16.573], [3.765, 6.682, 21.647], [0.249, 1.43, 21.647], [4.59, 7.096, 16.066], [5.51, 5.271, 22.13], [0.254, 9.402, 21.848], [7.26, 6.68, 21.651], [7.54, 6.245, 17.352], [3.755, 9.402, 21.841], [9.005, 3.831, 23.661], [6.444, 1.284, 15.792], [6.182, 9.496, 18.378], [3.758, 7.933, 23.234], [0.254, 6.695, 19.53], [0.256, 7.935, 23.241], [9.007, 5.272, 22.137], [0.69, 3.537, 16.667], [5.508, 1.388, 23.593], [7.257, 7.932, 23.237], [3.756, 1.427, 21.642], [7.111, 10.282, 14.571], [7.259, 9.399, 21.843], [5.508, 6.638, 23.607], [7.083, 2.089, 19.525], [0.255, 2.684, 23.231], [9.84, 7.983, 11.359], [5.508, 0.016, 22.124], [0.259, 6.682, 21.656], [9.005, 9.083, 23.665], [2.005, 0.019, 22.13], [5.504, 3.83, 23.654], [7.335, 5.933, 19.29], [8.136, 9.282, 17.917], [10.222, 3.315, 18.805], [9.139, 5.448, 20.118], [2.005, 1.392, 23.598], [9.005, 0.019, 22.131], [3.601, 4.249, 19.035], [2.01, 5.272, 22.131], [4.692, 2.196, 15.597], [9.003, 1.389, 23.604], [5.608, 6.013, 13.795], [5.565, 4.301, 16.335], [9.714, 5.794, 12.233], [9.947, 6.699, 11.162], [3.991, 9.21, 18.811], [4.945, 2.704, 19.383], [2.457, 7.981, 16.743], [9.713, 3.652, 13.639], [3.222, 0.634, 17.515], [3.563, 6.233, 17.992], [6.745, 9.203, 15.363], [0.724, 0.709, 17.65], [8.95, 7.774, 19.536], [4.59, 3.398, 16.279], [1.903, 0.154, 19.976], [9.146, 8.579, 18.447], [3.524, 7.116, 16.852], [0.206, 4.098, 17.814], [9.883, 6.457, 15.738], [7.881, 8.815, 12.53], [0.231, 5.485, 17.904]]}, "structure_after_r2SCAN": {"cell_angstrom": [10.5, 10.5, 29.0], "elements": "O Si O Si O O Si Si O Si O Si O O O O Si O O O O Si Si O O O Si O O O O O Si O O O O Si O O O O Si O O Si Si Si O O O Si O O Si O O O O O O Si Si O O O O O Si Si Si Si O O O O O Hf O Hf O Hf O O O O Hf O O O Hf O O O Hf Hf O O O O O Hf O O O Hf O O O O O Hf Hf Hf Hf Hf Hf O O Hf O O O O Hf Hf O Hf O O Hf O Hf O O O O Hf Hf Hf O O O O O B O O O O O O B O O B O B B B Ba Ba O", "tags": "1100011110000011101010000110011010101000100101000000110010011111111111001212111211112212122112111112212212221221121221222122121222221111221212111111111111111111111", "positions_angstrom": [[1.686, 1.591, 14.622], [7.21, 2.404, 11.334], [5.775, 4.204, 5.596], [0.482, 7.724, 6.239], [7.397, 4.171, 7.606], [2.765, 3.711, 10.047], [5.473, 0.203, 10.779], [3.499, 9.085, 12.348], [7.322, 3.616, 12.405], [7.151, 4.893, 6.159], [1.87, 5.605, 8.474], [2.647, 4.184, 8.485], [4.549, 8.046, 6.497], [10.038, 4.964, 7.47], [7.16, 2.752, 9.729], [5.62, 6.32, 11.203], [5.816, 7.138, 9.874], [0.224, 9.252, 5.694], [7.362, 7.726, 9.879], [6.677, 8.81, 7.61], [5.823, 1.579, 11.525], [1.114, 0.074, 6.147], [10.056, 5.0, 5.839], [2.691, 8.866, 8.4], [0.391, 0.531, 7.515], [1.424, 4.419, 12.353], [2.742, 3.752, 11.682], [0.072, 7.45, 7.814], [1.223, 1.496, 5.366], [10.23, 5.986, 9.978], [0.555, 0.998, 12.261], [8.544, 4.627, 5.335], [3.491, 9.308, 9.682], [0.797, 4.043, 5.359], [2.86, 2.23, 12.27], [3.434, 2.932, 5.65], [6.822, 10.187, 9.971], [5.918, 7.465, 7.128], [4.088, 4.281, 7.749], [10.306, 6.548, 5.357], [3.705, 7.517, 12.714], [8.363, 1.619, 7.7], [0.286, 5.98, 8.495], [10.061, 3.242, 11.074], [2.669, 10.062, 6.2], [8.052, 3.729, 13.918], [9.507, 0.617, 8.323], [7.537, 9.067, 8.955], [5.611, 6.534, 8.42], [2.092, 7.518, 6.187], [8.942, 9.605, 8.427], [4.738, 3.371, 6.553], [8.418, 1.348, 11.736], [10.043, 1.035, 9.774], [7.131, 2.637, 8.09], [1.788, 3.089, 7.612], [7.587, 2.484, 14.817], [5.706, 2.26, 7.323], [6.842, 6.506, 6.191], [7.862, 5.121, 14.692], [4.218, 0.277, 9.735], [9.956, 1.626, 11.25], [4.642, 6.15, 12.528], [4.762, 8.334, 9.838], [3.873, 4.771, 12.205], [2.594, 9.12, 10.989], [5.024, 9.694, 12.017], [2.738, 10.179, 13.269], [1.964, 1.135, 13.112], [10.324, 4.292, 12.29], [1.808, 2.898, 5.975], [3.081, 8.616, 6.835], [1.798, 7.953, 19.501], [1.868, 9.109, 23.581], [2.194, 2.626, 19.106], [5.368, 9.107, 23.576], [5.857, 7.726, 19.177], [0.137, 1.575, 19.397], [2.042, 5.378, 19.944], [3.619, 2.71, 23.143], [7.169, 7.937, 15.11], [3.603, 1.068, 19.358], [5.548, 0.275, 19.864], [5.756, 9.606, 16.274], [3.621, 4.179, 21.752], [7.12, 4.178, 21.761], [6.212, 6.046, 15.676], [1.877, 6.666, 23.525], [6.661, 1.184, 17.65], [0.118, 4.182, 21.764], [7.118, 2.705, 23.147], [3.317, 3.52, 16.911], [5.051, 5.435, 19.868], [8.868, 6.665, 23.532], [3.801, 7.303, 19.584], [1.808, 9.392, 18.014], [8.78, 0.948, 19.759], [7.194, 3.912, 18.972], [10.315, 8.421, 17.853], [1.872, 3.858, 23.572], [7.122, 1.453, 21.561], [1.842, 2.009, 16.534], [3.626, 6.707, 21.566], [0.111, 1.456, 21.566], [4.478, 7.062, 15.964], [5.371, 5.296, 22.049], [0.116, 9.428, 21.767], [7.121, 6.706, 21.57], [7.446, 6.25, 17.302], [3.617, 9.427, 21.76], [8.866, 3.856, 23.58], [6.372, 1.249, 15.702], [6.041, 9.486, 18.3], [3.62, 7.958, 23.153], [0.11, 6.703, 19.452], [0.118, 7.961, 23.16], [8.868, 5.297, 22.056], [0.557, 3.555, 16.582], [5.37, 1.413, 23.513], [7.118, 7.958, 23.157], [3.617, 1.452, 21.561], [7.059, 10.227, 14.495], [7.12, 9.425, 21.762], [5.37, 6.663, 23.526], [6.941, 2.097, 19.439], [0.117, 2.709, 23.151], [9.805, 7.98, 11.341], [5.369, 0.041, 22.044], [0.12, 6.708, 21.575], [8.866, 9.108, 23.585], [1.867, 0.044, 22.049], [5.366, 3.855, 23.573], [7.198, 5.936, 19.231], [7.998, 9.282, 17.814], [10.086, 3.307, 18.713], [9.012, 5.454, 20.033], [1.866, 1.417, 23.517], [8.867, 0.045, 22.05], [3.474, 4.25, 18.939], [1.871, 5.298, 22.05], [4.65, 2.194, 15.479], [8.864, 1.414, 23.524], [5.617, 6.013, 13.732], [5.455, 4.299, 16.29], [9.71, 5.792, 12.226], [9.943, 6.697, 11.152], [3.854, 9.203, 18.719], [4.807, 2.713, 19.303], [2.346, 7.978, 16.652], [9.674, 3.636, 13.618], [3.094, 0.638, 17.438], [3.439, 6.226, 17.896], [6.675, 9.176, 15.312], [0.582, 0.706, 17.576], [8.802, 7.78, 19.451], [4.502, 3.368, 16.192], [1.77, 0.166, 19.892], [8.999, 8.58, 18.358], [3.41, 7.102, 16.756], [0.062, 4.104, 17.729], [9.778, 6.554, 15.71], [7.749, 8.562, 12.556], [0.092, 5.49, 17.831]]}, "run_times": ["melt and quench of 2 cells with the learned potential PET-MAD, 64 runs (163 atoms): 2,264 to 5,945 s each on 4 vCPUs (AMD EPYC, Intel Xeon).", "r²SCAN relaxation, 128 runs (163 atoms): 100 to 1,123 s each on 16 vCPUs (AMD EPYC, Intel Xeon).", "HSE06 single point, 4 runs (163 atoms): 363 to 443 s each on 16 vCPUs (AMD EPYC)."]}